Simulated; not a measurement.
{"formula": "Zn4Ta2O9", "space_group": "P-3c1", "property": "elastic stiffness", "method": {"name": "r²SCAN, from the stresses under strains of about 1% with the atoms relaxed, at 0 K", "program": "dft", "known_error": "In our tests of r²SCAN on semiconductors and insulators without moments, the bulk modulus was typically 6% from the measured one (167 crystals), and the shear modulus 4%, mostly too high (57)."}, "notes": ["The constants are the independent ones, in Voigt's notation, with x along a and y in the plane of a and b.", "The first three moduli are a polycrystal's, as Hill's means of Reuss's and Voigt's bounds, and they give the sound speeds and the Debye temperature. The hydrostatic bulk modulus is a single crystal's, in the limit of zero pressure. The minimum conductivity is Cahill's estimate of what vibrations alone would carry in the same solid fully disordered, at high temperature, and isn't the crystal's.", "An elastically stable crystal can still have unstable vibrations.", "The values leave out spin–orbit coupling.", "The remaining notes are on the crystal's structure and ground state.", "In a wide-gap oxide of Ti, V, Nb, Ta, Mo or W, the gap in r²SCAN is typically 0 to 15% below the measured edge of absorption, by our tests."], "values": {"bulk_modulus_GPa": 178, "shear_modulus_GPa": 57.1, "young_modulus_GPa": 155, "poisson_ratio": 0.35, "elastically_stable": true, "elastic_constants_GPa": {"C11": 289, "C12": 156, "C13": 111, "C33": 274, "C44": 41.5, "C14": 14.1}, "density_g_per_cm3": 7.77, "hydrostatic_bulk_modulus_GPa": 177, "bulk_modulus_bounds_GPa": [177, 179], "shear_modulus_bounds_GPa": [52.6, 61.7], "universal_anisotropy_index": 0.88, "bulk_over_shear_modulus": 3.11, "young_moduli_along_x_y_z_GPa": [184, 184, 219], "linear_compressibilities_along_x_y_z_per_TPa": [1.68, 1.68, 2.29], "longitudinal_sound_speed_km_per_s": 5.72, "transverse_sound_speed_km_per_s": 2.71, "mean_sound_speed_km_per_s": 3.05, "debye_temperature_K": 409, "minimum_lattice_thermal_conductivity_W_per_m_K": 1.3}, "structure": {"cell": {"a": 5.172, "c": 14.151}, "sites": [["Zn", "4d", "1/3", "2/3", 0.0159], ["Zn", "4d", "1/3", "2/3", 0.3011], ["Ta", "4c", 0, 0, 0.1408], ["O", "6f", 0.2859, 0, 0.25], ["O", "12g", 0.022, 0.3415, 0.9158]], "relaxed_in": "r²SCAN", "starting_structure": "a calculated one from the Materials Project"}, "ground_state": {"method": "r²SCAN", "program": "dft", "energy_above_hull_meV_per_atom": 31, "magnetic_order": "none"}, "run_times": {"this_property": ["r²SCAN relaxation in a fixed cell for the elastic constants, 4 runs (30 atoms, 72 k-points): from 16 s (5 steps) to 26 s (6 steps) on 16 vCPUs (AMD EPYC), summing to 86 s."]}}